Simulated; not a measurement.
{"material": "amorphous Ta₇₀Si₃₀ oxide", "family": "amorphous high-κ oxides", "design": {"base": "Ta", "second": "Si", "second_percent": 30, "third": null, "third_percent": 0, "fourth": null, "fourth_percent": 0, "nitrogen": 0}, "nominal_atomic_percent": {"O": 70.15, "Si": 8.96, "Ta": 20.9}, "method": "One cell of this glass, which learned potentials quenched from the melt and DFT then relaxed. One cell's values scatter about the glass's. Springs kept the hot anions from pairing. So fast a quench leaves more disorder than a real glass has, and the composition may really crystallise or unmix. VASP then calculated the cells in r²SCAN+rVV10 at one k-point, without spin. A cell counts as relaxed if no force is over 0.15 eV/Å. A learned potential proposes how the ions follow a strain or a field, and directions in which it slides are pinned. That can leave one cell's modulus a fifth too high. The moduli are Voigt's averages, an upper bound. Neighbours are counted within 1.32 times the cation's usual distance to its three nearest anions, and their means are over the cations. The mean bond length averages each kind of bond's median. The formation energy is from the elements' crystals and molecules, whose runs had their own cutoff and k-meshes, with no correction. The electrons' responses are plain r²SCAN's. The spectrum is of independent electrons on a finer mesh, with the empty bands raised by HSE06's shift. Tauc's line is fitted where α is 30,000 to 200,000 per cm, and no gap is given where it ends well below the cells' lowest transitions. The index is at 633 nm, from ε∞ in a finite field, with that spectrum's dispersion.", "check_against_measurements": {"summary": "Against measurements on dense films and bulk glasses of oxides and oxynitrides, this method's mean error, and its root-mean-square error in a change, were: density 1% low and 5% (45 cases); Young's modulus 18% low and 21% (29 cases); index 1% high and 3% (34 cases); dielectric constant κ 3% low and 37% (76 cases); Tauc gap 13% low and 23% (31 cases, and 1 with no value). Over amorphous materials of all sorts, they were 1% high and 2% for 50 bond lengths, and 1% high and 13% for 53 coordination numbers. No formation energy or thermal conductivity was compared.", "properties": {"density": {"bar": "met", "least_change_taken_as_resolved": "12%"}, "Young's modulus": {"bar": "missed, with an error in a change of 21% (23% among films), against a bar of 11% and 64% for predicting no change", "least_change_taken_as_resolved": "26%"}, "refractive index": {"bar": "missed, with an error in a change of 4.1% among films, against a bar of 3.5% and 19% for predicting no change", "least_change_taken_as_resolved": "7%"}, "dielectric constant κ": {"bar": "missed, with an error in a change of 37% (45% among films), against a bar of 15% and 90% for predicting no change", "least_change_taken_as_resolved": "57%"}, "Tauc gap": {"bar": "missed, with an error in a change of 23%, against a bar of 9% and 39% for predicting no change", "least_change_taken_as_resolved": "26%"}, "mean bond length": {"bar": "missed, with an error in a change of 2.7% among films, against a bar of 2% and 22% for predicting no change", "least_change_taken_as_resolved": "4%"}, "mean coordination number": {"bar": "missed, with an error in a change of 13% (15% among films), against a bar of 10% and 69% for predicting no change", "least_change_taken_as_resolved": "17%"}}}, "atoms_in_the_cell": {"O": 68, "Si": 9, "Ta": 20}, "density_g_per_cm3": 5.915, "youngs_modulus_gpa": 89.697, "mean_coordination": 5.069, "mean_bond_length_angstrom": 1.858, "formation_energy_ev_per_atom": -3.009, "static_dielectric_constant": 13.963, "refractive_index": 1.925, "tauc_gap_ev": 4.874, "bulk_modulus_gpa": 63.358, "shear_modulus_gpa": 35.48, "electronic_dielectric_constant": 3.572, "hse06_gap_between_levels_at_gamma_ev": 4.91, "failures": [], "structure_from_the_learned_potential": {"cubic_cell_side_angstrom": 11.225, "positions_angstrom": {"O": [[2.059, 7.524, 8.268], [7.388, 8.183, 6.749], [0.712, 3.237, 0.087], [8.923, 1.045, 7.783], [7.239, 4.216, 11.208], [2.675, 3.503, 1.791], [8.064, 0.57, 2.994], [4.245, 0.229, 9.899], [3.048, 2.105, 7.63], [7.508, 9.244, 1.886], [5.898, 0.585, 1.863], [9.076, 2.916, 3.77], [4.84, 5.144, 2.398], [2.075, 0.992, 5.488], [10.921, 10.926, 9.363], [1.016, 9.834, 7.119], [3.595, 3.115, 5.209], [10.644, 4.854, 4.534], [5.652, 9.967, 3.836], [2.853, 6.106, 1.13], [4.431, 8.51, 0.044], [6.47, 10.571, 10.776], [5.816, 2.683, 3.705], [5.824, 1.43, 8.031], [0.222, 5.492, 9.969], [4.005, 7.852, 2.772], [6.328, 8.747, 9.009], [1.605, 10.866, 3.32], [7.515, 3.647, 8.556], [8.416, 8.835, 4.331], [5.166, 5.931, 10.741], [0.223, 8.3, 10.079], [9.504, 7.457, 2.121], [0.257, 7.046, 3.946], [8.439, 5.772, 3.693], [7.729, 6.403, 9.452], [2.55, 5.134, 3.804], [10.67, 1.089, 2.584], [8.886, 8.847, 10.317], [0.471, 5.967, 6.935], [0.316, 10.186, 1.122], [4.627, 7.914, 6.223], [3.033, 2.427, 10.545], [9.176, 11.057, 0.377], [0.386, 3.324, 8.684], [9.587, 3.583, 10.341], [9.001, 9.739, 7.697], [7.024, 0.081, 5.475], [0.646, 5.213, 2.003], [5.349, 5.203, 5.223], [5.057, 3.574, 9.4], [1.281, 3.495, 6.184], [6.265, 7.428, 4.345], [7.849, 5.593, 6.147], [5.715, 5.88, 7.937], [9.858, 3.645, 6.668], [6.5, 6.954, 1.695], [9.828, 7.312, 8.141], [0.122, 1.423, 7.05], [4.088, 0.706, 3.926], [3.192, 9.807, 5.149], [8.626, 2.318, 1.254], [1.742, 1.126, 1.226], [2.271, 7.359, 5.642], [3.813, 9.494, 8.296], [9.893, 10.712, 5.616], [9.419, 4.785, 1.433], [7.481, 2.957, 5.803]], "Si": [[2.225, 5.039, 2.154], [2.725, 11.217, 4.418], [11.136, 3.899, 10.101], [8.693, 3.74, 0.462], [0.725, 0.209, 2.08], [9.177, 1.737, 2.689], [0.026, 3.035, 7.157], [2.082, 2.556, 0.592], [2.521, 2.402, 6.12]], "Ta": [[1.127, 5.959, 5.155], [6.216, 6.605, 6.336], [4.971, 9.666, 9.904], [10.603, 10.975, 7.403], [8.207, 9.875, 5.83], [6.402, 4.946, 9.631], [4.646, 8.544, 4.331], [8.139, 8.096, 8.779], [7.757, 7.579, 2.938], [4.205, 1.942, 9.098], [7.481, 2.156, 7.494], [7.462, 10.86, 1.091], [10.502, 9.827, 10.777], [4.657, 6.777, 1.106], [6.001, 0.749, 3.706], [8.811, 4.263, 5.164], [0.298, 6.891, 8.734], [10.265, 5.852, 2.78], [4.614, 4.149, 3.95], [2.645, 8.777, 7.016]]}}, "structure_relaxed_by_dft": {"cubic_cell_side_angstrom": 11.166, "positions_angstrom": {"O": [[1.985, 7.46, 8.269], [7.233, 8.189, 6.656], [0.679, 3.246, 0.131], [8.918, 1.103, 7.776], [7.2, 4.144, 11.157], [2.743, 3.612, 1.732], [8.056, 0.458, 3.123], [4.15, 0.266, 9.882], [3.045, 2.147, 7.525], [7.374, 9.197, 1.942], [5.88, 0.504, 1.998], [9.028, 2.826, 3.799], [4.808, 5.251, 2.393], [2.065, 0.961, 5.416], [10.801, 10.784, 9.248], [0.934, 9.758, 7.015], [3.546, 3.041, 5.041], [10.636, 4.708, 4.424], [6.105, 9.936, 4.418], [2.879, 6.277, 1.164], [4.372, 8.526, 11.16], [6.42, 10.572, 10.726], [5.808, 2.714, 3.617], [5.777, 1.405, 8.029], [11.13, 5.403, 9.903], [4.252, 8.13, 2.701], [6.279, 8.745, 8.946], [1.661, 10.734, 3.28], [7.418, 3.576, 8.445], [8.465, 8.701, 4.319], [5.196, 5.946, 10.668], [0.177, 8.157, 10.127], [9.473, 7.351, 2.003], [0.162, 6.97, 3.984], [8.414, 5.696, 3.657], [7.747, 6.355, 9.308], [2.538, 5.166, 3.78], [10.649, 1.038, 2.596], [8.796, 8.837, 10.203], [0.4, 5.842, 6.94], [0.434, 10.182, 1.033], [4.555, 7.757, 6.126], [2.959, 2.467, 10.458], [9.168, 10.925, 0.484], [0.385, 3.246, 8.648], [9.492, 3.306, 10.313], [8.757, 9.785, 7.553], [7.091, 0.512, 5.675], [0.7, 5.283, 1.907], [5.307, 5.122, 5.214], [5.021, 3.57, 9.387], [1.263, 3.485, 6.119], [6.265, 7.314, 4.287], [7.88, 5.645, 6.129], [5.65, 5.817, 7.902], [9.784, 3.608, 6.63], [6.548, 6.881, 1.633], [9.824, 7.478, 7.987], [0.123, 1.395, 6.95], [4.184, 0.538, 3.979], [3.201, 9.703, 5.161], [8.46, 2.151, 1.319], [1.814, 1.219, 1.343], [2.168, 7.281, 5.659], [3.76, 9.465, 8.194], [9.716, 10.7, 5.523], [9.409, 4.568, 1.452], [7.34, 3.107, 5.74]], "Si": [[2.277, 5.139, 2.121], [2.743, 11.091, 4.404], [11.0, 3.791, 10.055], [8.608, 3.561, 0.486], [0.79, 0.206, 2.067], [9.145, 1.631, 2.745], [0.017, 3.002, 7.114], [2.08, 2.614, 0.607], [2.498, 2.386, 6.025]], "Ta": [[1.064, 5.86, 5.156], [6.19, 6.515, 6.293], [4.906, 9.674, 9.805], [10.441, 10.929, 7.295], [7.99, 9.877, 5.692], [6.422, 4.898, 9.547], [4.792, 8.584, 4.382], [8.069, 8.091, 8.66], [7.775, 7.522, 2.908], [4.152, 1.968, 9.037], [7.408, 2.07, 7.334], [7.401, 10.806, 1.111], [10.455, 9.742, 10.722], [4.707, 6.862, 1.049], [6.069, 0.837, 3.828], [8.761, 4.249, 5.123], [0.227, 6.823, 8.701], [10.239, 5.759, 2.709], [4.57, 4.165, 3.867], [2.534, 8.706, 6.971]]}}, "run_times": ["melt and quench on the learned potential PET-MAD-S 1.6 (with VASP's single points, to correct its pressure), 6 runs (97 to 104 atoms): 3,472 to 9,896 s each on 4 vCPUs (AMD EPYC, Intel Xeon).", "r²SCAN+rVV10 relaxation in VASP, 6 runs (97 to 104 atoms): 358 to 1,567 s each on 16 vCPUs (AMD EPYC, Intel Xeon).", "r²SCAN response to a field in VASP, 4 runs (97 to 104 atoms): 1,051 to 2,190 s each on 16 vCPUs (AMD EPYC, Intel Xeon).", "r²SCAN+rVV10 force constants in VASP, 4 runs (97 to 104 atoms): 656 to 841 s each on 16 vCPUs (AMD EPYC, Intel Xeon).", "r²SCAN+rVV10 elastic constants in VASP, 6 runs (97 to 104 atoms): 760 to 1,418 s each on 16 vCPUs (AMD EPYC, Intel Xeon).", "HSE06 levels in VASP, 4 runs (97 to 104 atoms): 183 to 288 s each on 16 vCPUs (AMD EPYC, Intel Xeon).", "r²SCAN optical spectrum in VASP, 4 runs (97 to 104 atoms): 427 to 1,349 s each on 16 vCPUs (AMD EPYC, Intel Xeon)."]}